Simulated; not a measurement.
{"formula": "Si", "space_group": "Fd-3m", "property": "point defect", "of": {"defect": "interstitial Mg"}, "method": {"name": "r²SCAN supercell at one k-point, searched from several starting structures in PBEsol, corrected for its size, and set against HSE06's band edges, with the energies of the states that are stable or nearly so from a larger supercell of 128 atoms", "program": "VASP 6.6.1, with our DFT code for the band edges and the permittivity, and pydefect 0.10.1 for the correction", "known_error": "This sort of defect wasn't checked systematically, but donors' levels deeper than 0.1 eV were 0.4 eV from measured ones on average, and anion vacancies' 0.6 eV; formation energies were 0.5 eV off for Schottky and Frenkel pairs, nearly all in halides, and a like calculation of neutral oxygen vacancies was 0.8 eV off; those tests had no larger supercell."}, "notes": ["Charges from +2 to 0 were calculated, in a supercell of 54 atoms whose images lie 11.5 Å apart. There, at one mean-value k-point, away from Γ, VASP relaxed six defect structures with PBEsol, and then, with r²SCAN, the best at each charge that the defect held. A relaxation stops, often at its first step in the second functional, once it is predicted to gain under 4 meV more in the first or 8 meV in the second, and that gain is counted. One that runs out of steps may have up to 50 meV left. The size correction (after Kumagai and Oba) uses a static permittivity of 11.7.", "Only its likeliest places were calculated, so a lower one may have been missed. Only the nearest neighbours are listed, so longer bonds may be left out."], "caution": "Some of these results are doubtful; see the notes after them.", "structure": {"origin_choice": 2, "cell": {"a": 5.444}, "sites": [["Si", "8a", 0.125, 0.125, 0.125]], "relaxed_in": "r²SCAN", "starting_structure": "a measured one from the Crystallography Open Database"}, "values": {"host_band_gap_eV": 1.15, "stable_charges": [2, 1, 0], "further_charges_may_be_stable": true, "transition_levels": [{"charges": "+2/+1", "above_valence_band_eV": 1.04, "below_conduction_band_eV": 0.11, "kind": "shallow donor"}, {"charges": "+1/0", "above_valence_band_eV": 1.12, "below_conduction_band_eV": 0.03, "kind": "shallow donor"}], "formation_energy_with_fermi_level_at_valence_band_top_eV": {"+2": 1.01, "+1": 2.05, "0": 3.17}, "formation_energy_with_fermi_level_in_mid_gap_eV": 2.16, "growth_for_these_energies": {"favours_the_defect": "most", "chemical_potentials_from_elements_at_0_K_eV": {"Mg": -0.3}, "in_equilibrium_with": ["solid Mg₂Si from the Materials Project"]}}, "measured": ["Measured on Si (Fd-3m): defect level below the conduction band 107.5 meV, or 0.1075 eV (for Mg, double donor, interstitial, neutral Mg0).", "Measured on Si (Fd-3m): defect level below the conduction band 107 meV (for Mg, interstitial double donor, first ionization (0/+)).", "Measured on Si (Fd-3m): defect level below the conduction band 0.2565 eV (for Mg, donor, interstitial Mg(+)).", "Measured on Si (Fd-3m): defect level below the conduction band 0.1075 eV (for Mg, donor, interstitial Mg(0)).", "Measured on Si (Fd-3m): defect level below the conduction band 108 meV (single crystal, for Mg, interstitial double donor, neutral Mg0 (0/+), optical absorption).", "Measured on Si (Fd-3m): defect level below the conduction band 0.11 eV (for Mg, double donor, first level, interstitial Mg, absorption and ESR)."], "ground_state": {"method": "r²SCAN", "program": "our DFT code", "energy_above_hull_meV_per_atom": 0, "magnetic_order": "none"}, "notes_on_the_results": {"notes": ["Aligned by the mean electrostatic potential, HSE06's valence-band top lies 0.27 eV below r²SCAN's, and its conduction-band bottom 0.09 eV above r²SCAN's, whose gap is 0.79 eV with the supercell's settings. Unless it is said below, a deep level stays put while those edges move, so its depth changes by that edge's shift.", "With r²SCAN, VASP also relaxed the states that are stable or nearly so in a larger supercell, of 128 atoms whose images lie 15.4 Å apart, and corrected them likewise. That changed their energies by −0.06 eV at +2. The results include those changes, while the structures and any other state's energy are the first cell's. Counting from the valence-band top, the first cell alone gave (+2/+1) shallow, about 0.11 eV from the conduction-band bottom by a hydrogen-like model; (+1/0) shallow, about 0.028 eV from the conduction-band bottom by a hydrogen-like model.", "The level (+2/+1) is shallow: no deeper state of its electron was found by a search that began in PBEsol, and a hydrogen-like model with a calculated band mass of 0.28 free-electron masses binds it by roughly 0.11 eV. The level (+1/0) is shallow: no deeper state of its electron was found by a search that began in PBEsol, and a hydrogen-like model with a calculated band mass of 0.28 free-electron masses binds it by roughly 0.028 eV.", "At a charge of +2, it has 10 Si at 2.48 to 2.79 Å.", "From its element at 0 K, whatever else that would form, it costs 0.31 eV less.", "No run was made at a negative charge, since the search stops where PBEsol shows no level of the defect's own for more electrons, so such a state isn't ruled out.", "The functionals r²SCAN, HSE06 and DD-RSH-CAM agree that this defect can turn positive (a donor level), and that it is stable at a charge of +2, +1 and 0. A level counts here however deep it is, and needn't dope the crystal. Further charges may be stable in each. No level has a value in two of them. These results aren't independent: each hybrid starts from r²SCAN's structures and spins and tries no other charge, and r²SCAN takes HSE06's band edges.", "Across a series of dopants between the atoms in this crystal, r²SCAN, HSE06 and DD-RSH-CAM mostly agree on the trend of the levels that all three give as values. Among 7 dopants, 17 pairs of those levels have the same charges and lie at least 5% of the gap apart in some functional, and all three put 15 of these pairs in the same order. That leaves out any level that one of them doesn't settle, on which they may agree less. On whether a dopant can turn positive, negative, both or neither anywhere in the gap, they agree for 14 of the 14 whose stable charges all three give.", "The remaining notes are on the crystal's structure and ground state.", "At its size, the gap in r²SCAN is typically 20 to 40% too narrow, by our tests, and can be under half the real one."]}, "run_times": {"this_property": ["Our DFT code, r²SCAN single point (2 atoms, 6×6×6 k-mesh): 5 s on 4 vCPUs (Intel Xeon).", "Our DFT code, HSE06 single point with band energies (2 atoms, 7×7×7 k-mesh, bands at 3 k-points): 4 s on 16 vCPUs (Intel Xeon).", "Our DFT code, r²SCAN single point with band energies (2 atoms, 432 k-points, bands at 4 k-points): 5 s on 4 vCPUs (Intel Xeon).", "Our DFT code, r²SCAN DFPT Γ-point phonons, permittivity and Born charges with their ground state (2 atoms, 7×7×7 k-mesh, 12×12×12 k-mesh for the density and further k-points of its own for the field's response): 14 s on 4 vCPUs (Intel Xeon).", "pydefect, finite-size charge corrections, 6 runs: 1 to 4 s each on 4 vCPUs (AMD EPYC), summing to 18 s.", "Its runs, timed or not, include those on the perfect crystal, and any on an element, but not those behind its hull of competing phases."]}}